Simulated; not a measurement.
{"property": "adsorption energy", "adsorbate": "HfCp(NMe2)3", "adsorbate_name": "(cyclopentadienyl)tris(dimethylamido)hafnium", "adsorbate_formula": "C11H23HfN3", "surface": "α-quartz SiO₂(0001) with 9.7 geminal silanols per nm²", "series": ["Adsorption of compounds of Hf on α-quartz SiO₂(0001) with 9.7 geminal silanols per nm², changing the ligands", "Adsorption of HfCp(NMe2)3 on hydroxylated SiO₂, changing its form and face"], "definition": "The energy of the slab with one adsorbate, less those of the relaxed clean slab and the free adsorbate, so that a negative one means binding. It has no zero-point, thermal or spin–orbit term.", "method": "Plane-wave PAW DFT, with a dipole correction and Gaussian smearing of 0.01 eV, extrapolated to none. r²SCAN+rVV10 relaxed the slabs at a cutoff of 570 eV with the Γ point. rev-vdW-DF2, RPBE-D3, HSE06-D3 and ωB97M-V are self-consistent single points on those structures, at 510 eV (570 for ωB97M-V). D3 is the dftd3 library's, with zero damping for RPBE and Becke–Johnson damping for HSE06. The free adsorbate is in a box, at Γ, relaxed from a conformer that the learned potential OrbMol chose. The DFT code's cutoffs are the middle of a smooth edge, and its single points have its search for lower electronic states. The slab's runs have no spin, and that with the adsorbate was tested for a magnetic state.", "slab": "The slab was cut from the bulk crystal, with five planes of Si. Its lowest layers are held at the bulk's places, and their cut bonds are capped with OH. Its top was annealed with the learned potential PET-MAD-S 1.6, and r²SCAN+rVV10 then chose among several forms. Its cell has 35 Si, 84 O and 28 H, and one adsorbate on one side, which is 0.70 per nm².", "search": "The learned potential PET-MAD with D3 and another learned potential proposed poses from 240 starts and 48 further moves. DFT took a few steps in 17 trials, and went on to relax 5. The search was for the whole molecule, and didn't look for its reactions, whose products may lie much lower. A further search with PET-MAD, from 80 more starts, let the molecule's ligands slip on its metal, and DFT's trials include its best whole poses. Starts were put in contact, so a barrier may lie between the gas and a structure here.", "known_errors": "Against 14 measured energies of small molecules on hydroxylated silica, r²SCAN+rVV10 failed our check. It missed them by 0.51 eV on average (95% of their mean), mostly binding too strongly, and changes between like cases by 0.30 eV (326%). The other methods' errors in the energies were 83% in rev-vdW-DF2, 78% in RPBE-D3, 101% in HSE06-D3 and 93% in ωB97M-V. All but one of those cases set a powder against the best site of a small patch of glass, which has deep hollows and strained Si. They leave out additions across a Si–O bond, by a rule made after the first results. On quartz, the one crystal, r²SCAN+rVV10's error was 5%. None of those adsorbates had Hf. In 76 adsorptions of molecules on silicon and, less often, its oxide and nitride, mostly weak ones, the mean differences from our values corrected to CCSD(T) were 8% (0.05 eV) for r²SCAN+rVV10, 10% for rev-vdW-DF2, 12% for ωB97M-V, 15% for RPBE-D3 and 17% for HSE06-D3. In 70 random cases, two searches that were at least as thorough as this one differed by over 0.05 eV in five (by up to 1.2 eV, or about 50%), and in a sixth only one of them found a minimum with the molecule whole. So a lower structure is missed in a few per cent or more. In 25 cases, 1.3 to 2 times the area moved the energy by 0.02 eV on average (1%), and 0.19 at most. In 27 cases on nine crystalline faces, a slab half as thick again moved it by 0.01 eV on average (1%) and 0.08 at most, but on rutile TiO₂(110) the thickness moved it by up to 0.3 eV (12%).", "adsorption_energy_eV": {"r²SCAN+rVV10": -0.85, "rev-vdW-DF2": -0.66, "RPBE-D3": -0.71, "HSE06-D3": -0.78, "ωB97M-V": -0.85}, "agreement": "The 5 functionals agree on the sign. They span 0.19 eV, or 22% of r²SCAN+rVV10's value.", "lower_product_from_another_start": {"about": "So in r²SCAN+rVV10 the whole adsorbate is at best metastable. The barrier to this wasn't calculated and may be high, and other products may lie lower.", "binding": "It has become C11H25HfN3 (with H2 from the slab, bonded to the surface's O). Within the slab 3 O–H bonds opened and 1 O–H bond formed.", "energy_from_the_same_zero_eV": {"r²SCAN+rVV10": -2.13, "rev-vdW-DF2": -1.8, "RPBE-D3": -1.86, "HSE06-D3": -1.96, "ωB97M-V": -2.26}}, "log10_of_the_desorption_rate_per_s": {"about": "Only an estimate, which takes the binding energy for the barrier. Its prefactor of 1e16 per second is assumed, and could be off by two or three powers of ten. Each 0.1 eV of error in the energy is about another, and r²SCAN+rVV10 mostly binds too strongly, so the true rate is probably higher, and may lie outside the range. A reaction may come first.", "150 °C": {"r²SCAN+rVV10": 6, "range_over_the_functionals": [6, 8]}, "300 °C": {"r²SCAN+rVV10": 9, "range_over_the_functionals": [9, 10]}}, "in_r²SCAN+rVV10": {"geometry": {"about": "A bond here is a distance within 0.4 Å of the sum of two covalent radii, or 0.3 Å with H.", "binding": "No atom of it is within bonding distance of the surface. It accepts 1 hydrogen bond.", "hydrogen_bonds_ang": [{"surface O–H···N": 1.94}], "height_of_its_lowest_C_over_the_outermost_O_ang": 2.17, "its_most_changed_bonds_free_and_adsorbed_ang": {"Hf–N": [[2.036, 2.069], [2.047, 2.031], [2.042, 2.031]], "Hf–C": [[2.512, 2.543], [2.559, 2.55], [2.537, 2.546], [2.554, 2.555]], "C–N": [[1.447, 1.459], [1.457, 1.449], [1.447, 1.453], [1.445, 1.449]]}, "largest_move_in_the_slab_but_for_H_ang": {"O": 0.24}, "shortest_distance_to_its_periodic_images_ang": 6.38}, "parts_of_the_energy_eV": {"straining_the_slab": 0.26, "straining_the_adsorbate": 0.14, "between_its_periodic_images_without_the_slab": -0.01, "joining_the_two_in_those_shapes": -1.24}, "rVV10's_term_within_the_whole_eV": -0.6, "bader_charges_e": {"net_on_the_adsorbate's_atoms": 0.08, "at_its_closest_bonds_before_and_after": {"surface H (which had bonds to 1 O)": [0.64, 0.63], "adsorbate N (which had bonds to 2 C and 1 Hf)": [-1.25, -1.25]}}, "dipole_of_the_free_adsorbate_debye": 0.21, "shift_of_the_vacuum_level_on_adsorption_eV": -0.53, "structure": {"about": "In Å, from the slab's nearest atom, with z along the outward normal.", "cell_ang": [[12.878, 0.0, 0.0], [-6.439, 11.153, 0.0], [0.0, 0.0, 33.0]], "adsorbate": ["Hf 0.38 0.63 2.75", "C 0.33 -0.76 4.90", "C 1.34 0.22 5.08", "C 0.72 1.49 5.11", "C -0.68 1.30 4.96", "C -0.91 -0.09 4.82", "H 0.48 -1.82 4.82", "H 2.40 0.03 5.16", "H 1.22 2.43 5.24", "H -1.42 2.08 4.94", "H -1.88 -0.56 4.69", "C 2.91 1.44 1.18", "N 2.29 0.48 2.06", "C 3.21 -0.58 2.42", "H 3.84 1.85 1.61", "H 3.19 0.97 0.22", "H 2.23 2.26 0.96", "H 2.74 -1.33 3.05", "H 3.59 -1.09 1.53", "H 4.09 -0.19 2.96", "C -1.60 2.41 1.10", "N -0.39 2.30 1.90", "C 0.06 3.61 2.33", "H -1.89 1.43 0.71", "H -2.44 2.83 1.66", "H -1.44 3.07 0.23", "H -0.69 4.14 2.93", "H 0.97 3.53 2.94", "H 0.30 4.25 1.47", "C -1.97 -1.06 1.85", "N -0.54 -0.86 1.65", "C 0.08 -2.13 1.27", "H -2.16 -1.84 2.61", "H -2.45 -0.14 2.19", "H -2.46 -1.36 0.92", "H 1.15 -2.00 1.12", "H -0.36 -2.51 0.34", "H -0.08 -2.90 2.04"], "nearest_atoms_of_the_slab": ["H 0.00 0.00 0.00", "H -3.32 -1.04 -1.17", "H -1.63 5.07 -1.00", "H 1.59 -2.61 -1.13", "H 2.96 3.44 -1.00", "H 5.18 0.62 -1.09", "H 0.23 -4.53 -0.99", "H 0.59 2.22 -0.97", "O -2.89 -0.17 -1.27", "H 3.90 -1.36 -1.02", "O -3.50 -2.82 -0.96", "O 2.00 -1.75 -1.32", "O -0.67 5.25 -0.98", "O 0.98 3.08 -1.22", "O 1.19 -4.35 -0.96", "O 4.85 -1.16 -0.97", "O 2.43 0.46 -2.48", "O 5.58 1.49 -1.27", "O 3.92 3.64 -0.98", "O 0.42 0.41 -0.80", "O -1.29 -2.72 -2.43", "H -3.98 3.79 -1.10", "O -2.19 1.99 -2.46", "Si 0.24 4.31 -1.97", "O -4.36 2.10 -0.98", "O -3.58 4.67 -1.27", "Si -3.48 1.14 -1.99", "O -1.75 -4.90 -1.26"]}}, "orbital_levels_from_the_vacuum_eV": {"about": "A thin slab's edges differ from a thick crystal's, and may be those of either face. An empty level within 1.2 eV of the vacuum is left out.", "r²SCAN+rVV10": {"clean_slab_over_the_whole_zone": {"highest_filled": -8.37, "lowest_empty": -1.91}, "free_adsorbate": {"highest_filled": -4.55}, "with_the_adsorbate_on_the_mesh": {"highest_filled": -5.0, "lowest_empty": -1.39, "shares_of_those_on_the_adsorbate": [0.98, 0.05]}}, "HSE06": {"clean_slab_over_the_whole_zone": {"highest_filled": -9.29, "lowest_empty": -1.64}, "free_adsorbate": {"highest_filled": -5.15}, "with_the_adsorbate_on_the_mesh": {"highest_filled": -5.54, "shares_of_those_on_the_adsorbate": [0.98]}}}, "runs_below": "They are those on the slab with its adsorbate, and any that ran out of memory. The references' had like inputs, and are left out with their warnings. The first steps were stopped after six on purpose, which the DFT code can call a failure.", "run_times": ["run in the DFT code that needed more memory, 4 runs: 83 to 203 s each on 8 vCPUs (AMD EPYC).", "relaxations with a learned potential, and not DFT (185 atoms): 71 s on one shared H100.", "search for poses with the learned potential PET-MAD-S 1.6.0 and D3, 2 runs (185 atoms): 2,353 to 3,580 s each on 16 vCPUs (AMD EPYC, Intel Xeon).", "r²SCAN+rVV10 first steps from several poses in the DFT code, 5 runs (185 atoms): 244 to 601 s each on 8 vCPUs (AMD EPYC).", "r²SCAN+rVV10 relaxation, 6 runs (185 atoms): 312 to 638 s each on 8 vCPUs (AMD EPYC).", "r²SCAN+rVV10 single point, 3 runs (185 atoms): 121 to 218 s each on 16 vCPUs (AMD EPYC).", "rev-vdW-DF2 and RPBE single points, 2 runs (185 atoms): 63 to 70 s each on 8 vCPUs (AMD EPYC).", "HSE06 single point, 2 runs (185 atoms): 15 to 16 s each on one H200.", "ωB97M-V single point, 2 runs (185 atoms): 26 to 65 s each on one H200."]}